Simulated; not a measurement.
{"formula": "ZrCo", "space_group": "Pm-3m", "property": "relaxed structure and ground state", "method": {"name": "RPBE", "program": "dft", "in_general": "The crystal is relaxed with density functional theory in a plane-wave PAW code, using RPBE, a GGA functional, with spin. DFT starts from a learned potential's guess (PET-MAD or PET-OMat) where that lies near the starting structure, and from the starting structure too where the guess goes far. A few collinear magnetic orders are tried wherever a moment survives, and the relaxation keeps the starting symmetry unless such an order lowers it. All this is at 0 K, for perfectly ordered crystals, without zero-point energy, spin–orbit coupling, a Hubbard U or long-range dispersion forces."}, "caution": "Some of these results are doubtful; see the notes after them.", "values": {"volume_Å3_per_atom": 16.76, "density_g_per_cm3": 7.44, "formation_energy_eV_per_atom": -0.302, "band_gap_eV": 0.0, "magnetic_order": "ferromagnetic", "net_spin_moment_μB_per_formula_unit": 0.96, "largest_atomic_spin_moment_μB": 1.17}, "structure": {"cell": {"a": 3.224}, "sites": [["Zr", "1a", 0, 0, 0], ["Co", "1b", 0.5, 0.5, 0.5]], "relaxed_in": "RPBE", "starting_structure": "a measured one from the Crystallography Open Database", "before_relaxation": {"space_group": "Pm-3m", "cell": {"a": 3.194}, "sites": [["Zr", "1a", 0, 0, 0], ["Co", "1b", 0.5, 0.5, 0.5]]}}, "measured": ["Measured at an unlisted temperature: a = 3.194 Å (Vestnik Moskovskogo Universiteta, Khimiya 23, 35, 1968; COD 1524036). The relaxed volume is 2.8% larger."], "notes_on_the_results": {"notes": ["Relaxed ZrCo: space group Pm-3m, 2 atoms in the primitive cell, 16.76 Å³ per atom, 7.44 g/cm³", "Neighbours: Zr has 8 Co at 2.79 Å and 6 Zr at 3.22 Å. Co has 8 Zr at 2.79 Å and 6 Co at 3.22 Å.", "Formation energy: −0.302 eV per atom, from hcp Zr (space group P6_3/mmc) and ferromagnetic hcp Co (space group P6_3/mmc).", "Magnetism: undecided, since the lowest states are too close to rank with confidence. One has opposed spins and no net moment, and the results here are for another, which is ferromagnetic, with a net moment of 0.96 μB per formula unit (μ₀M = 0.332 T). The moments within atomic spheres, whose radii are about 0.4 of each atom's shortest bond and so grow with it, are Zr −0.09, Co 1.17 μB.", "This is the lowest state found from six collinear starts. On the structure relaxed from parallel spins, rougher runs with fewer k-points give the states these energies in meV per Co, by the share of Co–Co pairs that are opposed: parallel, 0; 1/6 at 3.22 Å, +6.6; all at 3.22 Å, +32; 2/3 at 3.22 Å, +37. With each relaxed and with the full k-points, the best other state lies 1.0 meV per Co higher. The best other state turns over less often than the simplest orders do, as with two layers up and two down, or unevenly, as with one spin in four. The lowest of those simplest orders lies at +34 meV per Co with the full k-points. The list leaves out further states, from +38 up.", "Band gap (RPBE): none, so it is a metal. The density of states at the Fermi level, averaged over about 0.1 eV, is 0.66 per eV per atom. Its spin polarisation is 58%, in favour of the majority spin."]}, "run_times": {"this_calculation": ["The learned potential PET-OMat, first guess at the structure, which DFT may not use (2 atoms): 5 s on 4 vCPUs (AMD EPYC).", "RPBE single point, 8 runs: from 1 s (2 atoms, 1,458 k-points, light settings) to 12 s (8 atoms, 512 k-points, spin-polarised, light settings) on 4 vCPUs (AMD EPYC), summing to 37 s.", "RPBE single point (8 atoms, 1,728 k-points, spin-polarised): 10 s on 16 vCPUs (AMD EPYC).", "RPBE relaxation, 5 runs (spin-polarised): from 10 s (4 atoms, 8×8×8 k-mesh, 4 steps) to 72 s (8 atoms, 256 k-points, 9 steps) on 4 vCPUs (AMD EPYC), summing to 2.5 min.", "RPBE single point with band energies (2 atoms, 6,912 k-points, bands at 231 k-points, spin-polarised): 11 s on 4 vCPUs (AMD EPYC).", "Together these used 16 vCPU-minutes."]}}